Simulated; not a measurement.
{"formula": "PbGeTe2", "space_group": "R-3m", "property": "effective masses", "method": {"name": "r²SCAN+rVV10 without spin–orbit coupling or phonons, as the bare bands' conductivity masses, averaged over each edge's carriers at 300 K", "program": "The DFT code and BoltzTraP2 26.3.1", "known_error": "In our tests on two lead chalcogenides, of whose gaps spin–orbit coupling takes much, masses without it were about four times the measured ones or more."}, "notes": ["A carrier's mass is the harmonic mean over directions.", "The distance to the next band is the least at one k-point, among the states within 0.1 eV of the edge.", "Coordinates of k are in the reciprocal axes of the conventional cell.", "The remaining notes are on the crystal's structure and ground state.", "The ground state's two gaps alone don't show whether spin–orbit coupling has inverted the bands.", "Without spin–orbit coupling, the gap in r²SCAN+rVV10 of a compound of Pb, Bi or Po can be far wider than the real one, as it is in PbTe and Bi₂Te₃.", "With spin–orbit coupling a gap in r²SCAN+rVV10 is usually too narrow, unless the bands are inverted, so it needn't be nearer the real one than the gap without."], "caution": "Some of these results are doubtful; see the notes after them.", "values": {"electron_mass_mₑ": 0.11, "electron_masses_by_direction_mₑ": {"in the ab plane": 0.21, "along c": 0.059}, "electron_density_of_states_mass_mₑ": 0.78, "effective_density_of_conduction_states_at_300_K_per_cm3": 1.7e+19, "conduction_bottom_at": "zone-boundary point k = (0, 0.5, 1)", "distance_to_the_next_conduction_band_eV": 0.1, "hole_mass_mₑ": 0.12, "hole_masses_by_direction_mₑ": {"in the ab plane": 0.099, "along c": 0.19}, "hole_density_of_states_mass_mₑ": 0.24, "effective_density_of_valence_states_at_300_K_per_cm3": 2.9e+18, "valence_top_at": "Γ", "distance_to_the_next_valence_band_eV": 1.1}, "structure": {"cell": {"a": 4.377, "c": 21.758}, "sites": [["Pb", "3a", 0, 0, 0], ["Ge", "3b", 0, 0, 0.5], ["Te", "6c", 0, 0, 0.2415]], "relaxed_in": "r²SCAN+rVV10", "starting_structure": "a calculated one from the Alexandria database"}, "ground_state": {"method": "r²SCAN+rVV10", "program": "dft", "energy_above_hull_meV_per_atom": 50, "magnetic_order": "none"}, "notes_on_the_results": {"notes": ["Spin–orbit coupling, which is left out, takes much of HSE06's gap, so the real masses may be far from these, and even several times lighter.", "Spin–orbit coupling may invert these bands, which would make these masses false."]}, "run_times": {"this_property": ["r²SCAN+rVV10 single point with band energies, 4 runs (4 atoms, 196 k-points): from 15 s (bands at 58 k-points) to 18 s (bands at 265 k-points) on 4 vCPUs (Intel Xeon), summing to 65 s.", "r²SCAN+rVV10 single point with band energies, 2 runs (4 atoms, 196 k-points, bands at 320 k-points): 4 to 9 s each on 16 vCPUs.", "BoltzTraP2, band interpolation and Boltzmann transport (4 atoms, 5 bands, 845 irreducible k-points): 45 s on 4 vCPUs (AMD EPYC).", "Together these used 11 vCPU-minutes."]}}